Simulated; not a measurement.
{"formula": "Gd2Ru2O7", "space_group": "Fd-3m", "property": "shifts of the vibrations at Γ with pressure", "method": {"name": "harmonic modes at Γ, from force constants by displacements in r²SCAN, in cells with 1% less and more volume, with the shape and atoms relaxed, in the same magnetic order", "program": "The DFT code, with our own scripts for the modes and their slopes", "known_error": "We haven't tested a magnet's slopes against measurement, but in 14 insulators without moments, half of 62 measured slopes, all under 10 cm⁻¹ per GPa, were met within 0.4."}, "notes": ["A Grüneisen parameter is −d ln ν/d ln V, and a slope is that times the frequency over the bulk modulus, both at zero pressure and 0 K.", "In our tests, two codes' Grüneisen parameters differed by up to 0.15 for lines above 170 cm⁻¹, and mostly by up to 0.4 for those from 90 to 150, and none under 90 was compared. For a line near 90 cm⁻¹ that pressure softens fast, they were −5.9 and −4.4.", "Polar modes are taken at their transverse frequencies.", "The magnetic order lowers the symmetry, and so splits some lines. Their means are given.", "The remaining notes are on the crystal's structure and ground state.", "r²SCAN can choose the wrong magnetic order, or give one to a crystal that really has none."], "caution": "The crystal's structure or ground state is in some doubt; see the notes after the results.", "values": {"highest_mode_slope_cm-1_per_GPa": 5.2, "highest_mode_gruneisen_parameter": 1.57, "least_gruneisen_parameter_of_modes_from_50_cm-1": 0.39, "modes": [{"frequency_cm-1": 58, "symmetry": "T2u", "allowed_in": "neither Raman nor infrared", "gruneisen_parameter": 4.9, "slope_cm-1_per_GPa": 1.4, "kinetic_energy_and_motion": "Gd 99%"}, {"frequency_cm-1": 90, "symmetry": "Eu", "allowed_in": "neither Raman nor infrared", "gruneisen_parameter": 1.9, "slope_cm-1_per_GPa": 0.8, "kinetic_energy_and_motion": "Gd 86%"}, {"frequency_cm-1": 111, "symmetry": "T1u", "allowed_in": "infrared", "gruneisen_parameter": 3.4, "slope_cm-1_per_GPa": 1.8, "kinetic_energy_and_motion": "Gd 45%, Ru 43%"}, {"frequency_cm-1": 141, "symmetry": "T1u", "allowed_in": "infrared", "gruneisen_parameter": 0.6, "slope_cm-1_per_GPa": 0.4, "kinetic_energy_and_motion": "Gd 90%"}, {"frequency_cm-1": 183, "symmetry": "T2u", "allowed_in": "neither Raman nor infrared", "gruneisen_parameter": 1.18, "slope_cm-1_per_GPa": 1.1, "kinetic_energy_and_motion": "Ru 89%"}, {"frequency_cm-1": 228, "symmetry": "Eu", "allowed_in": "neither Raman nor infrared", "gruneisen_parameter": 1.23, "slope_cm-1_per_GPa": 1.4, "kinetic_energy_and_motion": "Ru 59%, O 27%"}, {"frequency_cm-1": 241, "symmetry": "T1u", "allowed_in": "infrared", "gruneisen_parameter": 1.62, "slope_cm-1_per_GPa": 1.9, "kinetic_energy_and_motion": "Ru 61%, O 33%"}, {"frequency_cm-1": 241, "symmetry": "A2u", "allowed_in": "neither Raman nor infrared", "gruneisen_parameter": 2.36, "slope_cm-1_per_GPa": 2.8, "kinetic_energy_and_motion": "Gd 49%, Ru 40%"}, {"frequency_cm-1": 255, "symmetry": "T1g", "allowed_in": "neither Raman nor infrared", "gruneisen_parameter": 1.78, "slope_cm-1_per_GPa": 2.2, "kinetic_energy_and_motion": "O 100%"}, {"frequency_cm-1": 286, "symmetry": "A2u", "allowed_in": "neither Raman nor infrared", "gruneisen_parameter": 1.23, "slope_cm-1_per_GPa": 1.7, "kinetic_energy_and_motion": "Ru 49%, Gd 49%"}, {"frequency_cm-1": 315, "symmetry": "T2u", "allowed_in": "neither Raman nor infrared", "gruneisen_parameter": 1.39, "slope_cm-1_per_GPa": 2.1, "kinetic_energy_and_motion": "O 93%"}, {"frequency_cm-1": 324, "symmetry": "T1u", "allowed_in": "infrared", "gruneisen_parameter": 0.81, "slope_cm-1_per_GPa": 1.3, "kinetic_energy_and_motion": "O 74%, Ru 25%"}, {"frequency_cm-1": 329, "symmetry": "T2g", "allowed_in": "Raman", "gruneisen_parameter": 1.54, "slope_cm-1_per_GPa": 2.5, "kinetic_energy_and_motion": "O 100%"}, {"frequency_cm-1": 358, "symmetry": "Eg", "allowed_in": "Raman", "gruneisen_parameter": 1.68, "slope_cm-1_per_GPa": 2.9, "kinetic_energy_and_motion": "O 100%"}, {"frequency_cm-1": 398, "symmetry": "T1u", "allowed_in": "infrared", "gruneisen_parameter": 1.72, "slope_cm-1_per_GPa": 3.3, "kinetic_energy_and_motion": "O 84%"}, {"frequency_cm-1": 412, "symmetry": "T2g", "allowed_in": "Raman", "gruneisen_parameter": 1.41, "slope_cm-1_per_GPa": 2.8, "kinetic_energy_and_motion": "O 100%"}, {"frequency_cm-1": 440, "symmetry": "A2u", "allowed_in": "neither Raman nor infrared", "gruneisen_parameter": 0.39, "slope_cm-1_per_GPa": 0.8, "kinetic_energy_and_motion": "O 87%"}, {"frequency_cm-1": 467, "symmetry": "T1u", "allowed_in": "infrared", "gruneisen_parameter": 1.28, "slope_cm-1_per_GPa": 2.9, "kinetic_energy_and_motion": "O 84%, Ru 16%"}, {"frequency_cm-1": 472, "symmetry": "Eu", "allowed_in": "neither Raman nor infrared", "gruneisen_parameter": 1.1, "slope_cm-1_per_GPa": 2.5, "kinetic_energy_and_motion": "O 71%, Ru 28%; stretches Ru–O"}, {"frequency_cm-1": 509, "symmetry": "A1g", "allowed_in": "Raman", "gruneisen_parameter": 1.08, "slope_cm-1_per_GPa": 2.7, "kinetic_energy_and_motion": "O 100%"}, {"frequency_cm-1": 539, "symmetry": "T1u", "allowed_in": "infrared", "gruneisen_parameter": 1.97, "slope_cm-1_per_GPa": 5.2, "kinetic_energy_and_motion": "O 90%; stretches Ru–O"}, {"frequency_cm-1": 544, "symmetry": "T1g", "allowed_in": "neither Raman nor infrared", "gruneisen_parameter": 2.12, "slope_cm-1_per_GPa": 5.6, "kinetic_energy_and_motion": "O 100%; stretches Ru–O"}, {"frequency_cm-1": 561, "symmetry": "T2g", "allowed_in": "Raman", "gruneisen_parameter": 1.22, "slope_cm-1_per_GPa": 3.3, "kinetic_energy_and_motion": "O 100%"}, {"frequency_cm-1": 600, "symmetry": "T2u", "allowed_in": "neither Raman nor infrared", "gruneisen_parameter": 1.91, "slope_cm-1_per_GPa": 5.6, "kinetic_energy_and_motion": "O 96%; stretches Ru–O"}, {"frequency_cm-1": 678, "symmetry": "T2g", "allowed_in": "Raman", "gruneisen_parameter": 1.57, "slope_cm-1_per_GPa": 5.2, "kinetic_energy_and_motion": "O 100%; stretches Ru–O"}], "bulk_modulus_GPa": 206}, "structure": {"origin_choice": 2, "cell": {"a": 10.233}, "sites": [["Gd", "16c", 0, 0, 0], ["Ru", "16d", 0.5, 0.5, 0.5], ["O", "8a", 0.125, 0.125, 0.125], ["O", "48f", 0.416, 0.125, 0.125]], "relaxed_in": "r²SCAN", "starting_structure": "a calculated one from the Materials Project"}, "ground_state": {"method": "r²SCAN", "program": "dft", "energy_above_hull_meV_per_atom": 0, "magnetic_order": "antiferromagnetic", "kind_of_order_is_decided_in_this_method": false}, "notes_on_the_results": {"notes": ["A separate calculation of its harmonic spectrum, by frozen waves, found no imaginary mode at its own wavevectors.", "The remaining notes are on the crystal's structure and ground state.", "The magnetic order is undecided, since the states that were compared may fill their orbitals differently.", "In its magnetic order, a distortion shifts atoms by up to 0.02 Å, which is averaged out in the structure that is given.", "Without a U, the gap in r²SCAN of a compound with moments on an open d shell can be several times too narrow.", "The ground state leaves out spin–orbit coupling, which is strong on Ru, and can change or remove the moments, and with them the order and any gap."]}, "run_times": {"this_property": ["r²SCAN relaxation in a fixed cell, 5 runs (44 atoms, 72 k-points, spin-polarised): from 48 s (1 step) to 1.9 min (6 steps) on 16 vCPUs (AMD EPYC), summing to 6.7 min.", "r²SCAN finite-difference Γ-point phonons with their ground state, 3 runs (44 atoms, 72 k-points, spin-polarised): 94 min to 2.0 h each on 16 vCPUs (AMD EPYC), summing to 5.5 h.", "Together these used 89 vCPU-hours."]}}